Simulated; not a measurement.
{"formula": "CaZn(CO3)2", "space_group": "R-3", "property": "doping limits", "method": {"name": "r²SCAN supercells of the charged native defects, at one k-point, corrected for their size, and set against HSE06's band edges", "program": "VASP 6.6.1, with our DFT code for the band edges and the permittivity, and pydefect 0.10.1 for the correction", "known_error": "Where two crystals' limits differed by 0.75 eV or more, the one with the lower value had reached the higher measured carrier density in 26 of 26 p-type pairs, mostly against three oxides, and 36 of 47 n-type ones, and in wide gaps the limits can be too hopeful by 0.7 eV or more."}, "notes": ["A limit is the Fermi level at which the first of these native defects costs nothing, and says nothing of whether a dopant dissolves or is shallow.", "The remaining notes are on the crystal's structure and ground state.", "The gap in r²SCAN is typically 20 to 30% too narrow, by our tests."], "caution": "Some of these results are doubtful; see the notes after them.", "values": {"host_band_gap_eV": 6.18, "p_type_limit_above_valence_band_eV": null, "n_type_limit_below_conduction_band_eV": 2.01, "growth_for_these_limits": "the best for each doping", "are_only_lower_bounds": true}, "structure": {"cell": {"a": 4.812, "c": 16.017}, "sites": [["Ca", "3a", 0, 0, 0], ["Zn", "3b", 0, 0, 0.5], ["C", "6c", 0, 0, 0.2423], ["O", "18f", 0.0275, 0.2799, 0.2436]], "relaxed_in": "r²SCAN", "starting_structure": "a calculated one from the Materials Project"}, "ground_state": {"method": "r²SCAN", "program": "our DFT code", "energy_above_hull_meV_per_atom": 1, "magnetic_order": "none"}, "notes_on_the_results": {"notes": ["The limits are from vacancies of Ca, Zn, C and O; the vacancy of a whole CO₃ ion; interstitial Ca, Zn, C and O; the antisites O on Ca, O on Zn, O on C, Ca on O, Zn on O and C on O. Net charges are in brackets, with any spin. With its electrons paired, each is taken at its usual charges, or, if it has none, at growing charges of both signs, up to one that is too great for it, and beyond 4 only as far as its ions' full charges lead. Unpaired electrons are tried where one of those states has a level for them. A listed state needn't be the defect's stable one anywhere in the gap, and at a high charge may include carriers that the host traps beside it. No molecular ion was calculated as an interstitial. The supercell has 80 atoms, and its images lie 9.6 Å apart. There, at one mean-value k-point, away from Γ, VASP relaxed 86 defect structures with PBEsol, and then, with r²SCAN, each defect's best at each charge that it held. A relaxation stops, often at its first step in the second functional, once it is predicted to gain under 4 meV more in the first or 8 meV in the second, and that gain is counted. One that runs out of steps may have up to 50 meV left. The size correction (after Kumagai and Oba) uses a static permittivity of 8.0 to 9.9 by axis.", "Aligned by the mean electrostatic potential, HSE06's valence-band top lies 0.94 eV below r²SCAN's, and its conduction-band bottom 0.48 eV above r²SCAN's, whose gap is 4.75 eV with the supercell's settings. The chemical potentials are bounded by the crystal's competing phases, calculated in our DFT code with r²SCAN at 0 K, and by O₂ at 1000 K and 1 bar, with free energies from CODATA and the NIST-JANAF tables. Any lower form of its own formula is ignored.", "p-type limit: not settled, since the atoms didn't settle around Ca on O (4+) and Zn on O (4+), which might pin first. The structures that did settle put it at 0.70 eV or more, counted from the valence-band top into the gap. With the Fermi level at that value, the CO₃ vacancy (2+) costs nothing. This is with chemical potentials, counted from the elements at 0 K, of −6.97 eV for Ca, −2.68 eV for Zn, −1.89 eV for C and −1.10 eV for O, in equilibrium with O₂ gas at 1000 K and 1 bar, solid CaCO₃ from the Materials Project, solid ZnCO₃ from the Materials Project and solid CO₂ from the Materials Project.", "In that growth, with the Fermi level at the valence-band top, the formation energies, in the order in which the donors would pin it, are −1.41 eV for the CO₃ vacancy (2+), −1.13 eV for the O vacancy (2+), −0.69 eV for interstitial Zn (2+), −0.09 eV for interstitial C (4+), 0.94 eV for C on O (4+), 1.43 eV for interstitial C (3+, spin 1/2), 0.98 eV for interstitial Ca (2+), 1.89 eV for C on O (3+, spin 1/2), 2.19 eV for Ca on O (3+, spin 1/2), 2.22 eV for Zn on O (2+), 1.25 eV for the O vacancy (+, spin 1/2), 2.96 eV for C on O (2+), 4.14 eV for Ca on O (2+), 2.53 eV for interstitial Zn (+, spin 1/2), 2.95 eV for the CO₃ vacancy (+, spin 1/2), 4.81 eV for interstitial Ca (+, spin 1/2), 4.91 eV for C on O (+, spin 1/2), 5.45 eV for Zn on O (+, spin 1/2), 6.07 eV for O on Ca (+, spin 1/2) and 8.59 eV for Ca on O (+, spin 1/2). Around the CO₃ vacancy (2+), its 3 nearest Zn (at first 3.04 Å away) move about 0.25 Å outwards, its 3 nearest Ca (at first 3.13 Å away) move about 0.15 Å outwards, and its 3 nearest C (at first 3.70 Å away) move about 0.1 Å inwards, counted from where the ion's middle was.", "n-type limit: 2.01 eV, counted from the conduction-band bottom into the gap. With the Fermi level there, the Ca vacancy (2−) costs nothing. This is in the growth that favours n-type doping most, with chemical potentials, counted from the elements at 0 K, of −5.27 eV for Ca, −0.97 eV for Zn, 0.00 eV for C and −2.30 eV for O, in equilibrium with elemental C, solid CaCO₃ from the Materials Project, solid ZnCO₃ from the Materials Project and solid ZnO from the Materials Project.", "In that growth, with the Fermi level at the conduction-band bottom, the formation energies, in the order in which the acceptors would pin it, are −4.01 eV for the Ca vacancy (2−), −3.97 eV for the Zn vacancy (2−), −2.51 eV for interstitial O (2−), −2.52 eV for the C vacancy (4−), −0.89 eV for the C vacancy (3−, spin 1/2), 0.45 eV for O on Zn (2−), 0.89 eV for O on Ca (2−), 0.99 eV for C on O (2−), 0.57 eV for the Zn vacancy (−, spin 1/2), 0.90 eV for interstitial O (−, spin 1/2), 4.10 eV for Zn on O (4−), 3.72 eV for Zn on O (3−, spin 1/2), 1.47 eV for the Ca vacancy (−, spin 1/2), 1.94 eV for C on O (−, spin 1/2), 3.93 eV for O on C (2−), 3.97 eV for Zn on O (2−), 7.88 eV for Ca on O (2−), 4.36 eV for O on Zn (−, spin 1/2), 4.58 eV for O on Ca (−, spin 1/2), 5.22 eV for Zn on O (−, spin 1/2), 6.45 eV for O on C (−, spin 1/2) and 8.45 eV for Ca on O (−, spin 1/2). Where a defect costs more at a greater charge, by these energies it never takes that charge with the Fermi level in the gap. For O on C (4−) and Zn on O (5−) there is only a rough estimate from PBEsol, by which each would pin the Fermi level later. Around the Ca vacancy (2−), its 6 nearest O (at first 2.36 Å away) move about 0.1 Å outwards.", "HSE06 often falls short in a gap this wide. DD-RSH-CAM, a hybrid whose exact exchange follows the crystal's screening in r²SCAN, puts the band edges 9.0 eV apart, by our DFT code and without spin–orbit coupling. In oxides that is often 0.5 eV or more too wide. With its edges in place of HSE06's, the same defects would give an n-type limit of 3.01 eV. That can't be trusted across so large a difference, but the limits from HSE06 are probably too hopeful.", "O on Ca (2+), O on Zn (2+), O on Zn (+), O on C (2+), O on C (+), C on O (6+) and C on O (5+) are left out, since each doesn't hold that charge here, and takes electrons from the valence band or from distant atoms. O on Ca (4−), O on Zn (4−), O on C (6−), O on C (5−), Ca on O (4−), Ca on O (3−), C on O (4−) and C on O (3−) are left out, since each doesn't hold that charge here, and gives electrons to the conduction band or to distant atoms. Whether a defect holds a charge was tested only in PBEsol or r²SCAN, so a state that is left out might be held with the Fermi level between r²SCAN's band edge and HSE06's. One of the runs for each of O on Ca (4−) and O on Zn (4−) gave no usable energy, so a cheaper form may have been missed. A hole or an electron in a wide orbital that is made of a band's own states is taken to move with that band's edge from r²SCAN to HSE06. The formation energies above include that change, which is 0.94 eV for O on Ca (+, spin 1/2) and 0.94 eV for the Ca vacancy (−, spin 1/2)."]}, "run_times": {"this_property": ["Our DFT code, r²SCAN single point (10 atoms, 98 k-points): 5 s on 4 vCPUs (AMD EPYC).", "Our DFT code, HSE06 single point with band energies (10 atoms, 4×4×4 k-mesh, bands at 2 k-points): 18 s on 16 vCPUs (AMD EPYC).", "Our DFT code, r²SCAN single point with band energies (10 atoms, 196 k-points, bands at 4 k-points): 7 s on 4 vCPUs (AMD EPYC).", "Our DFT code, r²SCAN DFPT Γ-point phonons, permittivity and Born charges with their ground state (10 atoms, 98 k-points, further k-points of its own for the field's response): 14 s on 16 vCPUs (AMD EPYC).", "pydefect, finite-size charge corrections, 128 runs: 1 to 3 s each on 4 vCPUs (AMD EPYC), summing to 4.4 min.", "Our DFT code, r²SCAN DFPT permittivity and Born charges with their ground state (10 atoms, 98 k-points, further k-points of its own for the field's response): 5 s on 16 vCPUs (AMD EPYC).", "Our DFT code, RPA@r²SCAN dielectric matrix at one q-point with its ground state (10 atoms, 4 k-points, 961 empty bands, 150 eV screening cutoff): 5 s on 16 vCPUs (AMD EPYC).", "Our DFT code, DD-RSH-CAM single point (10 atoms, 4×4×4 k-mesh): 17 s on 16 vCPUs (AMD EPYC).", "Our DFT code, DD-RSH-CAM's screened stand-in single point with band energies (10 atoms, 4×4×4 k-mesh, bands at 2 k-points): 22 s on 16 vCPUs (AMD EPYC).", "Its runs, timed or not, include those on the perfect crystal, and any on an element, but not those behind its hull of competing phases."]}}